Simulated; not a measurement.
{"formula": "Mg2NiBr6", "space_group": "C2/m", "property": "one free layer's structure and bands, and the energy to peel it off the crystal", "method": {"name": "r²SCAN+U+rVV10 (U = 2.4 eV on Ni), with HSE06 for the gap that is marked so", "program": "dft", "known_error": "Layers with moments or a Hubbard U are all but untested against measurement, and in our tests of r²SCAN+rVV10 on others its exfoliation energies lay within the wide scatter of measurements for three crystals and 35% under the one measurement for a fourth, the gaps of 11 monolayers were on average a fifth narrower than tunnelling spectra give on a substrate (which itself narrows them), and the ionisation energies of three dichalcogenides were within 0.15 eV of the usual values on a substrate, so that with the narrow gaps their affinities came out 0.4 to 0.6 eV too large, while wide-gap BN's ionisation energy was 1.5 eV too small. Those tests were all without HSE06."}, "notes": ["Here k is in the reciprocal vectors of the layer's cell.", "The layer's gap and levels depend on the Hubbard U, and on the program: in our tests on three such layers, two programs' gaps differed by 0.03 to 0.5 eV.", "The layer's values leave out spin–orbit coupling.", "The free layer keeps the order of spins that it has within the crystal, though the crystal as a whole is antiferromagnetic, and no other was tried.", "The shortest contact between the crystal's layers is Br–Br.", "The layer was relaxed with about 14 Å of vacuum between its images, keeping its symmetry, and wasn't tested for distortions or unstable vibrations. Its cell is converged to about 0.3% by its stress, with any steps made between relaxations in fixed cells.", "The space group and the ground state are the bulk crystal's, as are the sizes of the errors in the later notes, though their warnings about the method hold for the layer too.", "The remaining notes are on the crystal's structure and ground state.", "In our tests on five chlorides and bromides, the gap in r²SCAN with a U was up to 1.5 eV too narrow.", "r²SCAN+U+rVV10 can choose the wrong magnetic order, or give one to a crystal that really has none."], "caution": "Some of these results are doubtful; see the notes after them.", "values": {"exfoliation_energy_meV_per_Å2": 12.3, "exfoliation_energy_meV_per_atom": 51, "layer_band_gap_eV": 2.77, "layer_gap_is_direct": false, "layer_least_direct_gap_within_one_spin_eV": 3.18, "layer_valence_top_at": "k = (0, 0.5)", "layer_conduction_bottom_at": "a point near k = (0.22, 0.06)", "layer_band_gap_hse06_eV": 3.68, "layer_ionisation_energy_eV": 7.3, "layer_electron_affinity_eV": 4.53, "layer_magnetic_order": "ferromagnetic", "layer_net_moment_μB_per_formula_unit": 2.0, "layer_thickness_between_outermost_nuclei_Å": 3.04, "layer_strain_when_freed_percent": 0.0, "layer_spacing_in_the_crystal_Å": 6.24, "shortest_contact_between_layers_Å": 3.89}, "structure": {"free_layer": {"layer_group_in_its_standard_setting": "c2/m11", "cell": {"a": 3.767, "b": 9.975, "gamma": 100.88}, "columns": ["element", "x", "y", "height_Å", "moment_within_its_sphere_μB"], "atoms": [["Mg", 0.3346, 0.6691, -0.004, 0.0], ["Mg", 0.6654, 0.3309, 0.004, 0.0], ["Ni", 0.0, 0.0, 0.0, 1.64], ["Br", 0.7777, 0.5554, -1.518, 0.0], ["Br", 0.1074, 0.2148, -1.476, 0.04], ["Br", 0.4482, 0.8964, -1.447, 0.09], ["Br", 0.5518, 0.1036, 1.447, 0.09], ["Br", 0.8926, 0.7852, 1.476, 0.04], ["Br", 0.2223, 0.4446, 1.518, 0.0]], "relaxed_in": "r²SCAN+U+rVV10 (U = 2.4 eV on Ni)"}, "bulk_crystal": {"cell": {"a": 14.078, "b": 3.767, "c": 9.034, "beta": 106.07}, "sites": [["Mg", "4i", 0.3342, 0, 0.6692], ["Ni", "2a", 0, 0, 0], ["Br", "4i", 0.0287, 0, 0.2937], ["Br", "4i", 0.3033, 0, 0.3639], ["Br", "4i", 0.3706, 0, 0.9735]], "relaxed_in": "r²SCAN+U+rVV10 (U = 2.4 eV on Ni)", "starting_structure": "a calculated one from the Alexandria database"}}, "ground_state": {"method": "r²SCAN+U+rVV10", "program": "dft", "energy_above_hull_meV_per_atom": 7, "magnetic_order": "antiferromagnetic"}, "notes_on_the_results": {"notes": ["The edges of the layer's gap belong to opposite spins.", "Where the edges lie is less sure than the gap, since other valleys may come close.", "In HSE06, by the DFT code, at the same positions and without spin–orbit coupling, the layer's gap is 3.68 eV. The crystal's gap in HSE06 is 3.67 eV."]}, "run_times": {"this_property": ["r²SCAN+U+rVV10 single point, 7 runs (18 atoms, 54 k-points, spin-polarised): 16 to 69 s each on 16 vCPUs, summing to 4.5 min.", "r²SCAN+U+rVV10 single point, 2 runs (9 atoms, 18 k-points, spin-polarised, cell with vacuum): 40 to 44 s each on 4 vCPUs (Intel Xeon).", "r²SCAN+U+rVV10 relaxation in a fixed cell (9 atoms, 18 k-points, spin-polarised, cell with vacuum, 4 steps): 19 s on 16 vCPUs (Intel Xeon).", "r²SCAN+U+rVV10 single point with band energies, 2 runs (9 atoms, 18 k-points, spin-polarised, cell with vacuum): 24 s (bands at 36 k-points) and 39 s (bands at 53 k-points) on 16 vCPUs (Intel Xeon).", "HSE06 single point with band energies, 2 runs (spin-polarised): 42 s (9 atoms, 12 k-points, bands at 4 k-points) and 63 s (18 atoms, 24 k-points, bands at 6 k-points) on 16 vCPUs (Intel Xeon).", "Together these used 2.1 vCPU-hours."]}}